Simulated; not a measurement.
{"formula": "Sc4GaSbO", "space_group": "Cmcm", "property": "plasma frequency and Fermi velocity", "method": {"name": "r²SCAN", "program": "The DFT code and BoltzTraP2 26.3.1", "known_error": "In our tests on 28 metals, its plasma frequencies missed the measured ones by 13% in the median and were mostly too high, most of all in the magnets Fe and FeSn, at 1.7 and 2.6 times the measured."}, "notes": ["BoltzTraP2 interpolated the bands from 980 irreducible k-points. The sums over the Fermi surface are at 300 K, without spin–orbit coupling. The plasma frequency is Drude's, unscreened. All electrons are taken to have one mean free path λ, which isn't calculated. Correlations that make electrons heavier are left out.", "These are the figures of the magnetic order that is given, and can change much with that order."], "caution": "The crystal's structure or ground state is in some doubt; see the notes after the results.", "values": {"plasma_frequency_eV": 2.2, "rms_fermi_velocity_1e5_m_per_s": 2.47, "resistivity_times_mean_free_path_1e-16_ohm_m2": 26.6, "lowest_plasma_frequency_eV": 2.04, "highest_plasma_frequency_eV": 2.42, "resistivity_times_mean_free_path_along_best_axis_1e-16_ohm_m2": 22.0, "resistivity_times_mean_free_path_along_worst_axis_1e-16_ohm_m2": 32.2, "spin_polarisation_of_current_percent": 20}, "structure": {"cell": {"a": 5.971, "b": 15.127, "c": 5.979}, "sites": [["Sc", "4c", 0, 0.0741, 0.25], ["Sc", "4c", 0, 0.4133, 0.25], ["Sc", "8d", 0.25, 0.25, 0], ["Ga", "4c", 0, 0.886, 0.25], ["Sb", "4c", 0, 0.6066, 0.25], ["O", "4c", 0, 0.2533, 0.25]], "relaxed_in": "r²SCAN", "starting_structure": "a calculated one from the Alexandria database"}, "ground_state": {"method": "r²SCAN", "program": "dft", "energy_above_hull_meV_per_atom": 81, "magnetic_order": "ferromagnetic"}, "notes_on_the_results": {"notes": ["The plasma frequency is 2.42 eV along c, 2.10 along a and 2.04 along b, with a root mean square of 2.20.", "The resistivity times λ is 22.0 × 10⁻¹⁶ Ω m² along c, 27.6 along a and 32.2 along b, with a harmonic mean of 26.6.", "The mean plasma frequency is 1.70 eV for the majority spin and 1.39 eV for the minority spin, which add in squares. In these sums the two spins have 0.33 and 0.25 states per eV and atom, with root-mean-square velocities of 2.53 and 2.39 × 10⁵ m/s. With one relaxation time, the current's spin polarisation is 20%, in favour of the majority spin.", "The remaining notes are on the crystal's structure and ground state.", "DFT often gives a metal weak moments that the real one lacks, so this one's may not be real."]}, "run_times": {"this_property": ["r²SCAN single point with band energies, 8 runs (14 atoms, 480 k-points, spin-polarised): from 54 s (bands at 150 k-points) to 2.0 min (bands at 320 k-points) on 16 vCPUs (Intel Xeon), summing to 11 min.", "BoltzTraP2, band interpolation and Boltzmann transport, 4 runs (14 atoms, 16 bands): from 3 s (60 irreducible k-points) to 7 s (980 irreducible k-points) on 4 vCPUs (AMD EPYC), summing to 16 s.", "Together these used 3.0 vCPU-hours."]}}